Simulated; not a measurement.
{"formula": "AuP2", "space_group": "C2/c", "property": "plasma frequency and Fermi velocity", "method": {"name": "r²SCAN", "program": "The DFT code and BoltzTraP2 26.3.1", "known_error": "In our tests on 28 metals, its plasma frequencies missed the measured ones by 13% in the median and were mostly too high, most of all in the magnets Fe and FeSn, at 1.7 and 2.6 times the measured."}, "notes": ["BoltzTraP2 interpolated the bands from 1370 irreducible k-points. The sums over the Fermi surface are at 300 K, without spin–orbit coupling. The plasma frequency is Drude's, unscreened. All electrons are taken to have one mean free path λ, which isn't calculated. Correlations that make electrons heavier are left out."], "structure": {"cell": {"a": 7.344, "b": 6.103, "c": 6.154, "beta": 125.88}, "sites": [["Au", "4c", 0.25, 0.25, 0], ["P", "8f", 0.1803, 0.1305, 0.3337]], "relaxed_in": "r²SCAN", "starting_structure": "a calculated one, made by putting other elements into a structure from the Materials Project or the Crystallography Open Database and relaxing it with the learned potential PET-OMat"}, "values": {"plasma_frequency_eV": 4.23, "rms_fermi_velocity_1e5_m_per_s": 5.83, "resistivity_times_mean_free_path_1e-16_ohm_m2": 17.0, "lowest_plasma_frequency_eV": 3.22, "highest_plasma_frequency_eV": 5.49, "resistivity_times_mean_free_path_along_best_axis_1e-16_ohm_m2": 10.4, "resistivity_times_mean_free_path_along_worst_axis_1e-16_ohm_m2": 26.4}, "ground_state": {"method": "r²SCAN", "program": "dft", "energy_above_hull_meV_per_atom": 56, "magnetic_order": "none"}, "notes_on_the_results": {"notes": ["The plasma frequency is 5.49 eV at 17° from c, 3.63 along b and 3.22 at 17° from the normal to the bc plane, with a root mean square of 4.23. On their own k-mesh, these sums have 0.38 states per eV and atom at the Fermi level.", "The resistivity times λ is 10.4 × 10⁻¹⁶ Ω m² at 18° from c, 23.9 along b and 26.4 at 18° from the normal to the bc plane, with a harmonic mean of 17.0."]}, "run_times": {"this_property": ["r²SCAN single point with band energies (6 atoms, 384 k-points, bands at 186 k-points): 18 s on 4 vCPUs (Intel Xeon).", "r²SCAN single point with band energies, 4 runs (6 atoms, 384 k-points): from 7 s (bands at 498 k-points) to 10 s (bands at 320 k-points) on 16 vCPUs (AMD EPYC), summing to 32 s.", "BoltzTraP2, band interpolation and Boltzmann transport, 3 runs (6 atoms, 3 bands): from 5 s (498 irreducible k-points) to 11 s (1,370 irreducible k-points) on 4 vCPUs (AMD EPYC), summing to 22 s.", "Together these used 11 vCPU-minutes."]}}